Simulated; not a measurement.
{"formula": "YbZnN", "space_group": "P4/nmm", "property": "band gap", "method": {"name": "HSE06, without phonons or spin–orbit coupling", "program": "dft", "known_error": "In our tests HSE06 left no gap in two magnets that are measured to have one of about 1 eV or more."}, "notes": ["The calculation keeps the crystal's symmetry, so it could miss a gap that needs orbitals or charges to order, or atoms to pair.", "The remaining notes are on the crystal's structure and ground state.", "r²SCAN binds trivalent Yb too weakly, by about 0.6 eV for each Yb atom beyond its usual error, and divalent YbCl₂ by 0.4, in our tests against measurement. It also puts Yb's filled 4f levels too high, which narrows the gap of a compound of divalent Yb or closes it.", "r²SCAN can give a metal moments that are too large, or that the real one lacks, and can choose the wrong order."], "caution": "The crystal's structure or ground state is in some doubt; see the notes after the results.", "values": {"band_gap_eV": 0.0, "sizes_of_the_largest_moments_within_atomic_spheres_μB": {"Yb": 0.98}}, "structure": {"origin_choice": 2, "cell": {"a": 3.388, "c": 7.474}, "sites": [["Yb", "2c", 0.25, 0.25, 0.1551], ["Zn", "2c", 0.25, 0.25, 0.5781], ["N", "2c", 0.25, 0.25, 0.8457]], "relaxed_in": "r²SCAN", "starting_structure": "a guess, made by putting other elements into another crystal's structure, and relaxing or resizing it with learned potentials"}, "ground_state": {"method": "r²SCAN", "program": "dft", "energy_above_hull_meV_per_atom": 0, "band_gap_eV": 0.0, "band_gap_with_spin_orbit_eV": 0.0, "magnetic_order": "antiferromagnetic", "kind_of_order_is_decided_in_this_method": false}, "notes_on_the_results": {"notes": ["The remaining notes are on the crystal's structure and ground state.", "The magnetic order is undecided, since the lowest states are too close to rank with confidence.", "In its magnetic order, a distortion strains the crystal by up to 0.4%, which is averaged out in the structure that is given."]}, "run_times": {"this_property": ["HSE06 single point with band energies (12 atoms, 96 k-points, bands at 9 k-points, spin-polarised): 30 min on 16 vCPUs (Intel Xeon)."]}}